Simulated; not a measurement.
{"formula": "YIr", "space_group": "Pm-3m", "property": "vacancy", "of": {"defect": "Ir vacancy", "charge": 0}, "method": {"name": "r²SCAN supercell, relaxed in a fixed cell", "program": "dft", "known_error": "In 25 pure metals the vacancy's energy was 0.3 eV from the measured one on average and up to 1.1 eV off; no alloy or metallic compound was checked, and of magnetic compounds only two oxides, whose O vacancies were 0.3 and 0.9 eV too high."}, "notes": ["It is in an antiferromagnetic supercell of 48 atoms that repeats every 10.2 Å.", "In the compound the chemical potential of Ir is at most its element's, and wherever it is lower, the vacancy costs less by as much.", "The values leave out spin–orbit coupling."], "caution": "The crystal's structure or ground state is in some doubt; see the notes after the results.", "structure": {"cell": {"a": 3.417}, "sites": [["Y", "1a", 0, 0, 0], ["Ir", "1b", 0.5, 0.5, 0.5]], "relaxed_in": "r²SCAN", "starting_structure": "a measured one from the Crystallography Open Database"}, "values": {"formation_energy_with_its_atom_put_in_its_element_eV": 1.09, "the_same_with_no_atom_moved_eV": 1.11, "element_as": "fcc Ir (space group Fm-3m)", "change_of_net_moment_muB": 1.2}, "ground_state": {"method": "r²SCAN", "program": "dft", "energy_above_hull_meV_per_atom": 0, "magnetic_order": "antiferromagnetic", "kind_of_order_is_decided_in_this_method": false}, "notes_on_the_results": {"notes": ["Relaxing moves the nearest atoms: 8 Y by 0.02 Å inwards; 6 Ir by under 0.01 Å.", "A learned potential (PET-OMat) gave DFT its first guess, and found no other low minimum by pushing the atoms around this vacancy.", "The remaining notes are on the crystal's structure and ground state.", "The magnetic order is undecided, since the lowest states are too close to rank with confidence. DFT often gives a metal weak moments that the real one lacks, so this one's may not be real.", "In its magnetic order, a distortion strains the crystal by up to 0.9%, which is averaged out in the structure that is given."]}, "run_times": {"this_property": ["The learned potential PET-OMat, relaxations of a supercell with a vacancy (47 atoms, 1 defect position): 18 s on 16 vCPUs (Intel Xeon).", "r²SCAN relaxation in a fixed cell, 2 runs (18 k-points, spin-polarised): 44 s (48 atoms, 3 steps) and 67 s (47 atoms, 4 steps) on 16 vCPUs (AMD EPYC).", "r²SCAN single point, 3 runs (spin-polarised): from 37 s (4 atoms, 1,764 k-points) to 2.8 min (47 atoms, 147 k-points) on 16 vCPUs, summing to 4.2 min.", "r²SCAN single point (4 atoms, 216 k-points, spin-polarised): 8 s on 4 vCPUs (AMD EPYC).", "Together these used 1.7 vCPU-hours.", "Its runs, timed or not, include those on the perfect crystal, but not any shared ones behind its element's energy."]}}